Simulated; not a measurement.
{"formula": "LaZnSbO", "space_group": "P4/nmm", "property": "surface energy and band edges", "of": {"face": "(1 0 2)", "termination": "ZnO, with Sb at 0.46 Å beneath it as cut"}, "method": {"name": "r²SCAN on a slab, with HSE06 for the band edges that are marked so", "program": "dft", "known_error": "In our tests on ten faces, ionisation energies were on average 0.4 eV off in HSE06 and 0.8 in r²SCAN, and up to 1.1 and 1.7 too low (MgO), and seven faces' affinities 0.3 and 0.4 eV off on average, and up to 0.9 and 1.2; the surface energy is untested."}, "notes": ["The band edges are the crystal's own, and leave out the face's states in the gap.", "The La–La and Zn–Zn pairs were taken for bonds by their distances alone. Here those atoms are at most weakly bonded to each other, so those pairs are better read as contacts.", "The slab is bare and stoichiometric. A learned potential (PET-OMat) chose its cut and starting positions, from which r²SCAN relaxed it, with its middle held. A reconstruction may have been missed.", "The remaining notes are on the crystal's structure and ground state.", "With spin–orbit coupling a gap in r²SCAN is usually too narrow, so it needn't be nearer the real one than the gap without."], "caution": "Some of these results are doubtful; see the notes after them.", "values": {"surface_energy_J_per_m2": 0.55, "ionisation_energy_eV": 3.67, "electron_affinity_eV": 3.47, "ionisation_energy_hse06_eV": 3.81, "electron_affinity_hse06_eV": 3.23, "filled_surface_states_above_valence_top_eV": 0.27, "tensile_surface_stress_averaged_over_directions_N_per_m": 0.9, "outer_atoms_move_out_from_slab_middle_A": {"Zn": -0.37, "O": -0.23}}, "structure": {"origin_choice": 2, "cell": {"a": 4.228, "c": 9.602}, "sites": [["La", "2c", 0.25, 0.25, 0.3796], ["Zn", "2a", 0.75, 0.25, 0], ["Sb", "2c", 0.25, 0.25, 0.8226], ["O", "2b", 0.75, 0.25, 0.5]], "relaxed_in": "r²SCAN", "starting_structure": "a calculated one from the Materials Project", "slab": {"atoms": 48, "thickness_A": 19.0, "surface_cell": {"a": 4.23, "b": 12.79, "gamma": 90.0}}}, "ground_state": {"method": "r²SCAN", "program": "dft", "energy_above_hull_meV_per_atom": 0, "magnetic_order": "none"}, "notes_on_the_results": {"notes": ["The cut breaks 7.4 La–Sb (3.56 Å), 3.7 La–La (3.78 Å), 3.7 La–O (2.41 Å), 3.7 Zn–Sb (2.71 Å) and 3.7 Zn–Zn (2.99 Å) bonds per nm², for the two new faces together.", "The values leave out spin–orbit coupling, which takes the crystal's gap from 0.20 to 0.00 eV, and can move both band edges. If it inverts the bands, the real face may have states that cross the gap.", "The remaining notes are on the crystal's structure and ground state.", "In r²SCAN, a gap as narrow as this crystal's is often half the real one, or less."]}, "run_times": {"this_property": ["The learned potential PET-OMat, first guess at the structure, which DFT may not use (8 atoms): 13 s on 4 vCPUs (AMD EPYC).", "The learned potential PET-OMat, screening and relaxations of candidate slabs, 3 runs (at most 128 atoms): from 22 s (1 face) to 2.1 min (12 faces) on 16 vCPUs (Intel Xeon), summing to 3.4 min.", "r²SCAN relaxation in a fixed cell, 8 runs (cell with vacuum): from 26 s (24 atoms, 18 k-points, 6 steps) to 60 s (48 atoms, 12 k-points, 7 steps) on 16 vCPUs (AMD EPYC), summing to 5.4 min.", "r²SCAN single point, 8 runs (21 k-points, cell with vacuum): from 11 s (24 atoms) to 33 s (40 atoms) on 16 vCPUs (AMD EPYC), summing to 2.9 min.", "r²SCAN single point, 7 runs: from 16 s (8 atoms, 168 k-points) to 49 s (32 atoms, 8 k-points, cell with vacuum) on 4 vCPUs (AMD EPYC), summing to 3.5 min.", "r²SCAN single point with band energies, 4 runs (21 k-points, bands at 21 k-points, cell with vacuum): from 49 s (40 atoms) to 92 s (48 atoms) on 16 vCPUs (AMD EPYC), summing to 4.3 min.", "r²SCAN single point with band energies (8 atoms, 147 k-points, bands at 1 k-point): 10 s on 4 vCPUs (AMD EPYC).", "HSE06 single point (8 atoms, 147 k-points): 16 s on 16 vCPUs (AMD EPYC).", "HSE06 single point with band energies, 6 runs (8 atoms, 147 k-points): from 30 s to 55 s (both of those: bands at 9 k-points) on 16 vCPUs (AMD EPYC), summing to 3.7 min.", "HSE06 single point, 4 runs (8 k-points, cell with vacuum): from 13 min (24 atoms) to 2.0 h (32 atoms) on 16 vCPUs (AMD EPYC), summing to 3.7 h.", "Together these used 64 vCPU-hours.", "These runs were for 4 cuts of its faces together."]}}